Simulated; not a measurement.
{"formula": "FePd3Pt2", "space_group": "Cmmm", "property": "optical response and colour of a metal", "method": {"name": "r²SCAN", "program": "dft", "known_error": "In our tests on 21 metals, its reflectance near 633 nm missed the measured one by 4 percentage points in the median, but by 19 to 28 in copper, TiN and AuAl₂, and in an earlier test by 38 in VN."}, "notes": ["The spectrum is that of independent particles, without local fields or spin–orbit coupling. The free electrons' damping isn't calculated, but taken as 0.1 eV. The transitions between bands are smeared by 0.1 eV, and their lifetimes, which would smooth peaks and dips, are left out.", "A reflectance is a flat surface's at normal incidence, and the colour is that of its mirror reflection in daylight. They and ε are means over polarisations. The film is free-standing and has that mean ε, and the sunlight is AM1.5G. The sphere is far smaller than the wavelength, and a value for a range is a mean over photon energy.", "These are the figures of the magnetic order that is given, and can change much with that order. The plasma energy and colour can be far off if the moments are false.", "The lowest plasmon is taken as the first energy at which ε₁ rises through zero with an ε₂ under 2, or under 5 if that zero is sharp.", "The remaining notes are on the crystal's structure and ground state.", "r²SCAN can give a metal moments that are too large, or that the real one lacks, and can choose the wrong order."], "values": {"unscreened_plasma_energy_of_free_electrons_eV": 5.75, "least_unscreened_plasma_energy_over_polarisations_eV": 5.26, "polarisation_of_plasmon_and_onset": "along a", "lowest_plasmon_eV": null, "interband_onset_eV": null, "reflectance_percent": {"450 nm": 70, "550 nm": 70, "633 nm": 71, "650 nm": 72}, "permittivity_at_633_nm": {"ε1": -16, "ε2": 27}, "interband_ε2": {"0.5 eV": 93, "0.75 eV": 67, "1 eV": 57, "1.25 eV": 51, "1.5 eV": 41, "2 eV": 26, "3 eV": 11, "5 eV": 4.8}, "plasmonic_quality_−ε1/ε2_at_633_nm": 0.61, "colour_CIELAB": {"L*": 87, "a*": 0, "b*": 1, "C*": 1}, "sunlight_absorbed_by_an_opaque_piece_percent": 27, "daylight_through_a_10_nm_film_percent": 16, "width_of_hyperbolic_range_eV": 0.0, "absorption_of_a_small_sphere_in_water_um2_per_um3": {"400 to 700 nm": 12, "700 to 1350 nm": 2.8}, "mean_interband_ε2_from_800_to_2500_nm": 59}, "structure": {"cell": {"a": 3.889, "b": 11.56, "c": 3.912}, "sites": [["Fe", "2a", 0, 0, 0], ["Pd", "2c", 0.5, 0, 0.5], ["Pd", "4i", 0, 0.338, 0], ["Pt", "4j", 0, 0.1633, 0.5]], "relaxed_in": "r²SCAN", "starting_structure": "a guess, made by putting other elements into another crystal's structure, and relaxing or resizing it with learned potentials"}, "ground_state": {"method": "r²SCAN", "program": "dft", "energy_above_hull_meV_per_atom": 0, "magnetic_order": "ferromagnetic"}, "notes_on_the_results": {"notes": ["The free electrons' plasma energy is 5.75 eV (6.5 along a, 5.3 along b and 5.4 along c). The plasmon is given for light polarised along a, where the crystal conducts best. That polarisation's ε₁ first rises through zero at 7.90 eV, but with an ε₂ of 2.5 that is too damped to count as a plasmon. With such a loss a zero counts only if its width is under a fifth of its energy, and this one's width is 4.35 eV. That polarisation has no plasmon up to 24 eV.", "For light polarised along a, the ε₂ of the transitions between bands is already over 1 at 0.3 eV, the lowest energy that is looked at, so no onset is given.", "At 633 nm, depending on the polarisation, it reflects 71% along a, 73% along b and 69% along c, a contrast of 4 points.", "The absorption of a small sphere of it in water has no strong, clear peak between 0.5 and 5 eV, but rises to 110 μm² per μm³ by 5 eV. The sphere's plasmon needs ε₁ near −3.5 and a small ε₂."]}, "run_times": {"this_property": ["r²SCAN single point with independent-particle optics (6 atoms, 1,280 k-points, 58 empty bands, k·p interpolation between the k-points, spin-polarised): 32 min on 16 vCPUs (AMD EPYC)."]}}